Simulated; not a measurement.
{"formula": "Mn2ZrS4", "space_group": "P4_122", "property": "relaxed structure and formation energy", "method": {"name": "r²SCAN", "program": "dft", "known_error": "On compounds other than oxides and halides in our tests, it missed measured formation enthalpies by 0.06 eV per atom and volumes by 1.6% on average. Its competing phases and elements may have used any of our builds. Put on one zero, their energies agreed within 0.13 meV per atom in nine of ten, but about one magnetic run in fifty ended in another state."}, "notes": ["A learned potential took the relaxation's first steps, and DFT finished it. No distortion of lower symmetry was looked for, except any that an order of spins or orbitals brings, so the crystal may be unstable against one.", "The hull is built from a list of measured and predicted phases of these elements, in the same method. Most of those were relaxed by a learned potential and then loosely by DFT, which in a few left the potential's cell as it was.", "In our tests the cohesive energies of 22 transition metals missed by 0.4 eV per atom on average, and a compound carries its elements' errors in proportion.", "A label such as Mn1 counts that element's sites, in the structure's order.", "The formation energy is relative to antiferromagnetic δ-Mn (lower in r²SCAN than its usual form), ω-Zr (lower in r²SCAN than its usual form) and orthorhombic S₈.", "Our list of phases has no other structure of this formula, so none was compared.", "r²SCAN can choose the wrong magnetic order, or give one to a crystal that really has none."], "caution": "Some of these results are doubtful; see the notes after them.", "structure": {"cell": {"a": 7.469, "c": 10.508}, "sites": [["Mn", "4a", 0, 0.2458, 0], ["Mn", "4c", 0.2497, 0.2497, 0.375], ["Zr", "4b", 0.5, 0.2336, 0], ["S", "8d", 0.0104, 0.2484, 0.7558], ["S", "8d", 0.2534, 0.4857, 0.9942]], "relaxed_in": "r²SCAN", "before_relaxation": {"source": "a calculated one from the Alexandria database", "space_group": "P4_122", "cell": {"a": 7.508, "c": 10.559}, "sites": [["Mn", "4a", 0, 0.2487, 0], ["Mn", "4c", 0.2477, 0.2477, 0.375], ["Zr", "4b", 0.5, 0.2369, 0], ["S", "8d", 0.013, 0.2482, 0.7569], ["S", "8d", 0.2535, 0.4881, 0.9947]]}}, "values": {"formation_energy_eV_per_atom": -1.387, "energy_above_hull_meV_per_atom": 21, "cohesive_energy_eV_per_atom": 4.81, "band_gap_eV": 0.36, "gap_is_direct": false, "least_direct_gap_eV": 0.77, "density_g_per_cm3": 3.73, "volume_Å3_per_atom": 20.93, "magnetic_order": "ferrimagnetic", "kind_of_order_is_decided_in_this_method": true, "net_moment_μB_per_formula_unit": 0.0, "dimensions_of_bonding": 3, "is_polar": false, "nearest_neighbours_Å": {"Mn–S": 2.38, "Zr–S": 2.51}, "neighbours": {"Mn1": "6 S (2 at 2.56, 2 at 2.57 and 2 at 2.61 Å) [MnS₆ octahedron, angles 87 to 93°]", "Mn2": "4 S (2 at 2.38 and 2 at 2.41 Å) [MnS₄ tetrahedron]", "Zr": "6 S (2 at 2.51, 2 at 2.57 and 2 at 2.63 Å) [ZrS₆ octahedron, angles 85 to 97°]", "S1": "3 Mn (1 at 2.38, 1 at 2.56 and 1 at 2.57 Å) and 1 Zr at 2.51 Å", "S2": "2 Mn at 2.41 and 2.61 Å and 2 Zr at 2.57 and 2.63 Å"}, "shortest_distances_of_other_pairs_Å": {"Mn–Zr": 3.68, "Mn–Mn": 3.69, "Zr–Zr": 3.85}, "lowest_mixture_of_other_formulas": [{"formula": "MnS", "space_group": "F-43m", "share_of_atoms": 0.571, "formation_energy_eV_per_atom": -1.12, "structure_is_from": "the Materials Project"}, {"formula": "ZrS2", "space_group": "P-3m1", "share_of_atoms": 0.429, "formation_energy_eV_per_atom": -1.793, "structure_is_from": "the Materials Project"}], "energy_above_that_mixture_meV_per_atom": 21}, "notes_on_the_results": {"notes": ["Through its 6 S, Mn1 shares edges with 2 Mn and 4 Zr, and corners with 6 Mn (Mn–S–Mn 123 to 124°). Through its 4 S, Mn2 shares corners with 6 Mn (Mn–S–Mn 123 to 124°) and 6 Zr. Through its 6 S, Zr shares edges with 4 Mn and 2 Zr, and corners with 6 Mn.", "The MnS in the mixture lies 45 meV per atom below its usual form, which is in space group Fm-3m (COD 9008675).", "The band gap runs from the top of the valence bands at Γ in the spin of the positive moments to the bottom of the conduction bands at Γ in the other. The least direct gap within one spin lies at Γ.", "Without a U, the gap in r²SCAN of a compound with moments on an open d shell can be several times too narrow."]}, "run_times": {"relaxation_and_ground_state": ["The learned potential PET-OMat, first guess at the structure, which DFT may not use (28 atoms): 8 s on 4 vCPUs (AMD EPYC).", "r²SCAN single point, 2 runs (28 atoms, spin-polarised): 30 s (32 k-points, light settings) and 37 s (3×3×3 k-mesh) on 4 vCPUs (AMD EPYC).", "r²SCAN single point, 32 runs (spin-polarised): from 14 s to 37 s (both of those: 28 atoms, 36 k-points, light settings) on 16 vCPUs (AMD EPYC), summing to 11 min.", "r²SCAN relaxation, 2 runs (28 atoms, 36 k-points, spin-polarised, 6 steps): 29 to 40 s each on 16 vCPUs (AMD EPYC).", "r²SCAN single point with band energies, 2 runs (28 atoms, 64 k-points, spin-polarised): 26 s (bands at 5 k-points) and 62 s (bands at 64 k-points) on 16 vCPUs (AMD EPYC).", "Together these used 3.7 vCPU-hours."]}}